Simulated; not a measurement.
{"formula": "NaYbGeO4", "space_group": "Pnma", "property": "a calculation that gave no result", "of": {"calculation": "the dielectric response"}, "method": {"name": "the dielectric response, for the crystal as relaxed in r²SCAN", "program": "dft"}, "notes": ["Perturbation theory here doesn't take r²SCAN with spin. So this calculation moves atoms for the vibrations and the Born charges, and takes the electronic permittivity from HSE06, or failing that from PBEsol. It also repeats the whole in PBEsol, for comparison.", "The remaining notes are on the crystal's structure and ground state.", "r²SCAN binds trivalent Yb too weakly, by about 0.6 eV for each Yb atom beyond its usual error, and divalent YbCl₂ by 0.4, in our tests against measurement. It also puts Yb's filled 4f levels too high, which narrows the gap of a compound of divalent Yb or closes it.", "Beside the open 4f shell of trivalent Ce, Eu or Yb, the gap in r²SCAN usually opens at the 4f levels, and was 4 to 8 times too narrow in our tests on five oxides.", "With spin–orbit coupling a gap in r²SCAN is usually too narrow, so it needn't be nearer the real one than the gap without.", "r²SCAN can choose the wrong magnetic order, or give one to a crystal that really has none."], "caution": "The crystal's structure or ground state is in some doubt; see the notes after the results.", "structure": {"cell": {"a": 11.28, "b": 6.374, "c": 5.22}, "sites": [["Na", "4a", 0, 0, 0], ["Yb", "4c", 0.2233, 0.25, 0.4984], ["Ge", "4c", 0.4031, 0.25, 0.054], ["O", "4c", 0.0477, 0.25, 0.327], ["O", "4c", 0.3903, 0.25, 0.7242], ["O", "8d", 0.1736, 0.5404, 0.7095]], "relaxed_in": "r²SCAN", "starting_structure": "a calculated one from the Materials Project"}, "ground_state": {"method": "r²SCAN", "program": "dft", "energy_above_hull_meV_per_atom": 0, "magnetic_order": "ferromagnetic", "kind_of_order_is_decided_in_this_method": false}, "notes_on_the_results": {"notes": ["The electrons did not reach self-consistency.", "The remaining notes are on the crystal's structure and ground state.", "The magnetic order is undecided, since the lowest states are too close to rank with confidence.", "The ground state's band edges weren't searched for again with spin–orbit coupling, so its gap with that may be too wide."]}, "run_times": {"this_calculation": ["r²SCAN single point with Berry-phase polarisation, 6 runs (28 atoms, 168 k-points, spin-polarised): 4.8 to 28 min each on 16 vCPUs, summing to 94 min.", "r²SCAN single point with Berry-phase polarisation, with its SCF unconverged, 7 runs (28 atoms, 168 k-points, spin-polarised): 15 to 32 min each on 16 vCPUs, summing to 3.1 h.", "Together these used 74 vCPU-hours."]}}